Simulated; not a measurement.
{"formula": "V3Co2Pt3", "space_group": "Pmmm", "property": "plasma frequency and Fermi velocity", "method": {"name": "r²SCAN", "program": "The DFT code and BoltzTraP2 26.3.1", "known_error": "In our tests on 28 metals, its plasma frequencies missed the measured ones by 13% in the median and were mostly too high, most of all in the magnets Fe and FeSn, at 1.7 and 2.6 times the measured."}, "notes": ["BoltzTraP2 interpolated the bands from 2028 irreducible k-points. The sums over the Fermi surface are at 300 K, without spin–orbit coupling, averaged over magnetic domains. The plasma frequency is Drude's, unscreened. All electrons are taken to have one mean free path λ, which isn't calculated. Correlations that make electrons heavier are left out.", "These are the figures of the magnetic order that is given, and can change much with that order.", "The remaining notes are on the crystal's structure and ground state.", "r²SCAN puts the magnetic metals Cr, Fe and Co too low in energy beside many of their compounds, so one that has been made can seem unstable, most of all where that element is among its competing phases.", "r²SCAN can give a metal moments that are too large, or that the real one lacks, and can choose the wrong order."], "values": {"plasma_frequency_eV": 2.97, "rms_fermi_velocity_1e5_m_per_s": 2.52, "resistivity_times_mean_free_path_1e-16_ohm_m2": 15.7, "lowest_plasma_frequency_eV": 2.91, "highest_plasma_frequency_eV": 3.01, "resistivity_times_mean_free_path_along_best_axis_1e-16_ohm_m2": 15.4, "resistivity_times_mean_free_path_along_worst_axis_1e-16_ohm_m2": 16.1}, "structure": {"cell": {"a": 3.764, "b": 3.772, "c": 7.486}, "sites": [["V", "1a", 0, 0, 0], ["V", "2s", 0.5, 0, 0.2438], ["Co", "2r", 0, 0.5, 0.2496], ["Pt", "1c", 0, 0, 0.5], ["Pt", "1f", 0.5, 0.5, 0], ["Pt", "1h", 0.5, 0.5, 0.5]], "relaxed_in": "r²SCAN", "starting_structure": "a calculated one from the Alexandria database"}, "ground_state": {"method": "r²SCAN", "program": "dft", "energy_above_hull_meV_per_atom": 141, "magnetic_order": "antiferromagnetic"}, "notes_on_the_results": {"notes": ["The plasma frequency is 3.01 eV along c, 2.99 along b and 2.91 along a, with a root mean square of 2.97. On their own k-mesh, these sums have 0.71 states per eV and atom at the Fermi level.", "The resistivity times λ is 15.4 × 10⁻¹⁶ Ω m² along c, 15.6 along b and 16.1 along a, with a harmonic mean of 15.7."]}, "run_times": {"this_property": ["r²SCAN single point with band energies, 13 runs (16 atoms, 400 k-points, spin-polarised): from 65 s (bands at 108 k-points) to 1.9 min (bands at 284 k-points) on 16 vCPUs (AMD EPYC), summing to 21 min.", "BoltzTraP2, band interpolation and Boltzmann transport, 4 runs (16 atoms, 30 bands): from 6 s (108 irreducible k-points) to 31 s (2,028 irreducible k-points) on 4 vCPUs (AMD EPYC), summing to 52 s.", "Together these used 5.6 vCPU-hours."]}}